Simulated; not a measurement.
{"formula": "Au8In", "space_group": "I4/mmm", "property": "relaxed structure and formation energy", "method": {"name": "r²SCAN", "program": "dft", "known_error": "On alloys and other crystals with few anions or none in our tests, it missed measured formation enthalpies by 0.05 eV per atom and volumes by 1.5% on average. Its competing phases and elements may have used any of our builds. Put on one zero, their energies agreed within 0.13 meV per atom in nine of ten, but about one magnetic run in fifty ended in another state."}, "notes": ["A learned potential took the relaxation's first steps, and DFT finished it. No distortion of lower symmetry was looked for, except any that an order of spins or orbitals brings, so the crystal may be unstable against one.", "The values with spin–orbit coupling rest on a further run, with no atom moved. All the others leave it out.", "The hull is built from a list of measured and predicted phases of these elements, in the same method. Most of those were relaxed by a learned potential and then loosely by DFT, which in a few left the potential's cell as it was.", "In our tests the cohesive energies of 22 transition metals missed by 0.4 eV per atom on average, and a compound carries its elements' errors in proportion.", "The states at the Fermi level are averaged over about 0.1 eV.", "A label such as Au1 counts that element's sites, in the structure's order.", "The formation energy is relative to fcc Au and tetragonal In."], "values": {"formation_energy_eV_per_atom": -0.06, "energy_above_hull_meV_per_atom": 3, "cohesive_energy_eV_per_atom": 3.37, "band_gap_eV": 0.0, "states_at_fermi_level_per_eV_per_atom": 0.28, "unenhanced_sommerfeld_coefficient_mJ_per_K2_per_mol_of_atoms": 0.67, "density_g_per_cm3": 17.43, "volume_Å3_per_atom": 17.9, "magnetic_order": "none", "formation_energy_with_spin_orbit_eV_per_atom": -0.058, "band_gap_with_spin_orbit_eV": 0.0, "states_at_fermi_level_with_spin_orbit_per_eV_per_atom": 0.3, "dimensions_of_bonding": 3, "is_polar": false, "nearest_neighbours_Å": {"Au–Au": 2.91, "Au–In": 2.91}, "neighbours": {"Au1": "10 Au (4 at 2.91 and 6 at 2.95 Å) and 2 In at 2.95 Å [cuboctahedron]", "Au2": "11 Au (3 at 2.91 and 8 at 2.95 Å) and 1 In at 2.91 Å [cuboctahedron]", "In": "12 Au (4 at 2.91 and 8 at 2.95 Å) [cuboctahedron]"}, "lowest_mixture_of_other_formulas": [{"formula": "Au5In", "space_group": "R32", "share_of_atoms": 0.667, "formation_energy_eV_per_atom": -0.095, "structure_is_from": "Alexandria"}, {"formula": "Au", "share_of_atoms": 0.333}], "energy_above_that_mixture_meV_per_atom": 3}, "structure": {"cell": {"a": 8.738, "c": 4.22}, "sites": [["Au", "8h", 0.3334, 0.3334, 0], ["Au", "8i", 0.3335, 0, 0], ["In", "2a", 0, 0, 0]], "relaxed_in": "r²SCAN", "before_relaxation": {"source": "a calculated one from the Alexandria database", "space_group": "C2/m", "cell": {"a": 9.659, "b": 8.819, "c": 4.273, "beta": 114.09}, "sites": [["Au", "4g", 0, 0.334, 0], ["Au", "4i", 0.334, 0, 0.3349], ["Au", "8j", 0.1668, 0.1669, 0.6677], ["In", "2a", 0, 0, 0]]}}, "notes_on_the_results": {"notes": ["The crystal's relaxation began in space group C2/m with 9 atoms in the primitive cell, and ended within 0.03 Å of the higher symmetry of space group I4/mmm.", "Another structure of this formula, one from Alexandria in space group C2/m, lies 2 meV per atom above the crystal, which counts as a tie, and has nearly the same volume.", "No lower state came from starting with parallel spins."]}, "run_times": {"relaxation_and_ground_state": ["The learned potential PET-MAD, first guess at the structure, which DFT may not use (9 atoms): 14 s on 4 vCPUs (Intel Xeon).", "r²SCAN single point, 4 runs (9 atoms): from 12 s (75 k-points, spin-polarised) to 26 s (192 k-points, spin-polarised, light settings) on 4 vCPUs (Intel Xeon), summing to 79 s.", "r²SCAN relaxation, 2 runs (9 atoms): 51 s (288 k-points, 8 steps) and 98 s (600 k-points, 5 steps) on 4 vCPUs (Intel Xeon).", "r²SCAN single point with band energies (9 atoms, 288 k-points, bands at 375 k-points): 3.2 min on 4 vCPUs (AMD EPYC 7R43).", "r²SCAN single point with density of states (9 atoms, 147 k-points, 1,176-point k-mesh for the density of states): 31 s on 4 vCPUs (Intel Xeon 6975P-C).", "r²SCAN+SOC single point with density of states (9 atoms, 147 k-points, 1,176-point k-mesh for the density of states): 4 s on one H100 GPU.", "Together these used 31 vCPU-minutes and 4 s of an H100."]}}